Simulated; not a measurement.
{"material": "amorphous Fe₇₂Si₁₄P₇Ta₇", "nominal_atomic_percent": {"Fe": 72.0, "P": 7.0, "Si": 14.0, "Ta": 7.0}, "how_its_cells_were_made": "The learned potential PET-OMat-S 1.0 cooled 4 melts of about 100 atoms (starting temperature 1700 to 1800 K) at 19 to 58 K/ps, with its pressure corrected to DFT's, to 45% of their starting temperature, and then to 300 K in a few ps. VASP, in r²SCAN at one k-point, with collinear spin from a ferromagnetic start, then relaxed each glass's atoms and volume at 0 K. So fast a quench leaves more disorder than a real glass has, and the composition may really crystallise or unmix.", "cell": "Number 4 of 4. One cell's values scatter about the glass's.", "atoms_in_the_cell": {"Fe": 72, "P": 7, "Si": 14, "Ta": 7}, "structure": {"method": "A learned potential's quench, relaxed in r²SCAN by VASP.", "cubic_cell_side_angstrom": 10.726, "positions_angstrom": {"Fe": [[7.85, 3.59, 8.82], [5.62, 7.43, 10.53], [0.03, 9.12, 6.8], [2.22, 8.01, 7.44], [10.23, 4.17, 9.78], [1.29, 5.24, 0.93], [9.55, 8.07, 1.91], [10.11, 8.32, 4.5], [8.9, 1.77, 1.97], [1.9, 6.04, 9.48], [4.18, 9.41, 5.5], [9.23, 4.09, 5.07], [8.27, 3.97, 0.65], [1.74, 8.34, 5.05], [4.24, 10.68, 9.53], [0.86, 3.89, 5.72], [2.6, 10.37, 3.86], [4.61, 8.79, 8.08], [5.0, 5.34, 3.93], [0.36, 8.41, 9.14], [8.89, 10.56, 5.92], [0.86, 4.28, 3.31], [2.63, 3.11, 1.82], [8.46, 5.7, 7.04], [1.26, 3.7, 8.05], [7.28, 3.61, 3.35], [5.38, 0.09, 0.87], [1.44, 10.39, 8.73], [8.45, 8.18, 10.55], [3.11, 7.2, 0.99], [6.77, 9.89, 4.66], [2.1, 1.1, 0.22], [4.14, 7.07, 5.97], [0.37, 10.56, 4.78], [0.1, 2.83, 1.04], [5.89, 7.59, 4.22], [9.76, 5.71, 1.4], [3.39, 7.76, 3.45], [2.99, 2.77, 6.42], [0.97, 1.0, 2.47], [3.31, 3.55, 4.14], [0.37, 1.76, 9.4], [8.88, 1.85, 10.12], [2.75, 9.65, 1.17], [7.25, 3.67, 6.39], [6.65, 1.11, 9.49], [0.19, 6.27, 5.45], [6.01, 4.42, 10.16], [9.99, 2.03, 4.15], [3.71, 4.13, 8.64], [6.78, 2.21, 0.91], [8.01, 10.63, 0.58], [2.36, 5.57, 7.07], [2.49, 5.78, 4.77], [6.78, 7.57, 8.34], [2.71, 1.76, 8.59], [0.87, 7.86, 0.69], [4.83, 9.85, 3.06], [0.04, 5.98, 7.81], [9.24, 6.06, 3.71], [4.23, 6.48, 8.71], [8.21, 7.84, 5.92], [0.94, 6.79, 3.0], [3.75, 5.03, 0.26], [6.86, 8.98, 1.8], [7.94, 5.9, 9.73], [6.42, 10.45, 7.29], [7.57, 1.61, 4.9], [4.26, 1.07, 4.95], [2.13, 10.68, 6.36], [4.54, 4.74, 6.33], [5.06, 2.12, 2.9]], "P": [[9.41, 3.88, 2.72], [5.09, 7.6, 2.03], [4.12, 0.35, 7.26], [6.05, 8.35, 6.34], [8.02, 8.03, 3.55], [9.76, 3.83, 7.39], [3.41, 0.93, 2.11]], "Si": [[5.52, 3.09, 4.98], [6.21, 5.2, 7.96], [5.49, 4.14, 1.75], [0.85, 9.21, 2.72], [2.99, 5.38, 2.54], [7.98, 1.59, 7.39], [1.67, 1.85, 4.64], [6.81, 0.63, 2.71], [6.49, 9.52, 9.74], [2.83, 8.44, 9.74], [7.17, 5.59, 4.92], [1.94, 3.47, 10.24], [9.12, 7.69, 8.13], [10.28, 6.49, 10.09]], "Ta": [[0.05, 1.44, 6.88], [4.4, 2.42, 10.68], [9.13, 10.36, 3.18], [10.58, 10.45, 0.41], [7.19, 6.19, 1.83], [5.39, 2.44, 7.71], [9.02, 10.26, 8.68]]}}, "density": {"method": "The volume that VASP's r²SCAN gave after the learned potential's quench.", "known_error": "Against 31 measured amorphous metals it was 3% high on average, and its root-mean-square error in a change was 9%.", "g_per_cm3": 7.94}}